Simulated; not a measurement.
{"material": "MgY on AlGaN₂(000-1)", "family": "contacts to nitride semiconductors", "design": {"semiconductor": "AlGaN2", "face": "(000-1)", "contact": "MgY"}, "name": "MgY on AlGaN₂(000-1)", "semiconductor": "AlGaN2", "semiconductor_face": "(000-1)", "contact": "MgY", "contact_structure": "relaxed from COD 1539461", "contact_space_group": "Pm-3m", "spin": "none, so any magnetic order is left out", "terminating_element": null, "segregated_element": null, "method": "Periodic cells of alternating semiconductor and contact, each with two interfaces and its own orientation of the contact, which takes the strain. The learned potential PET-MAD chose each cell's endings and arrangement. Our DFT code then relaxed all but the semiconductor's middle in r²SCAN (PAW, 480 eV). A barrier joins r²SCAN's Fermi level to the bulk's HSE06 band edges through the electrostatic potential in that middle, with spin–orbit coupling in the valence edge. It is the named face's, and the interface energy is the mean of that face's and the opposite one's. The interface energy is against the bulk semiconductor and the strained contact, whose strain energy is the learned potential's, at the chemical potentials given, which are in the middle of any range that is left free, and against the pure element for any added atoms. That with no reservoir has each cell at the potentials that favour it least, of those that the two crystals allow with the difference between the two mixed elements held as given. A relaxation has settled once its forces are under 0.12 eV/Å and the next step promises under 0.03 eV, or once they are under 0.35 eV/Å and two steps have gained under 0.03 eV.", "check_against_measurements": {"summary": "This method failed its comparison with measurements on such contacts. Against published electron barriers of 13 contacts on GaN and AlN, it was 1.16 eV off (root mean square), though studies of n-type and p-type layers differ by more than that among themselves. Within one study, the difference between two contacts was 1.00 eV off, which is worse than the 0.42 eV of predicting none. AlGaN₂, BN, most compounds and interface energies are unchecked. That comparison came before the search was made to favour stoichiometric faces, and a rerun of most of its cases was still worse than predicting none. The calculated gaps of GaN and AlN are 3.15 and 5.61 eV, against a measured 3.43 (Liu et al., MRS Proceedings) and 6.02 (Physical Review B 82, 075208, 2010). So these values are this method's, and aren't known to be a real contact's.", "properties": {}}, "notes": ["across this face the ordered alloy is a stack of pure planes, and each face is tried with only three of its four endings, so which parent compound's layer the contact meets, and a surplus of up to a plane, needn't be a preference", "on this polar face the barrier is rough, as the potential's slope in the semiconductor's middle is followed in a straight line to the face", "every interface is clean and at 0 K; the search lets the outer 3 to 4 Å of each crystal mix, which for a reactive metal can take up most or all of the contact, as that may be only 11 Å thick", "the search is short and can miss the lowest arrangement, and the barriers have no image lowering or band bending", "the k-mesh is shifted to leave out the zone's centre, so states at a band's very edge aren't sampled; a negative barrier means that the Fermi level lies in the band, and its size is rough", "VASP supplied the band edges' small steps from the k-mesh to the true extrema, and the spin–orbit shift", "the two mixed elements' chemical potentials differ as the energies of formation of AlN and GaN do, or as nearly as the contact allows", "in choosing the cells, any more or less N than a stoichiometric face has was priced at whichever end of the semiconductor's range of chemical potentials favours it least", "AlGaN₂ is an ordered crystal, which stands for the alloy with equal parts", "the search could add or remove outer atoms, so the element that meets the contact needn't be the one that usually ends this face"], "caution": "Some of these results are doubtful; see the notes after them.", "electron_barrier_eV": 1.64, "hole_barrier_eV": 2.54, "hse06_band_gap_eV": 4.18, "interface_energy_J_per_m2": -1.24, "interface_energy_with_no_reservoir_J_per_m2": -0.44, "values_are": "means over the cells", "cells_without_a_result": 0, "barrier_standard_error_eV": 0.19, "barrier_standard_error_is": "from the 0.27 eV by which such a contact's cells usually scatter", "chemical_potentials_against_the_elements_eV": {"Al": -2.6, "Ga": -0.65, "N": -0.65, "Mg": -0.13, "Y": -0.13}, "cells": [{"contact_face": "(100)", "contact_strains_percent": [0.9, -2.9], "area_angstrom2": 42.8, "formula": "Al20Ga20Mg9N47Y12", "electron_barrier_eV": 1.8, "hole_barrier_eV": 2.38, "interface_energy_J_per_m2": -1.46, "rough_electron_barrier_at_the_opposite_face_eV": 0.78, "k_mesh": [6, 4, 1], "largest_force_eV_per_angstrom": 0.133, "relaxation_settled": true, "thickest_mixed_layer_angstrom": 2.1, "contact_atoms": 21, "contact_atoms_over_3.6_angstrom_from_the_semiconductors": 5, "structure_from_the_learned_potential": {"lattice_angstrom": [[4.718, 2.724, 0.0], [-6.291, 5.448, 0.0], [3.132, -2.45, 34.702]], "species": ["N", "N", "Mg", "Mg", "Mg", "N", "Y", "Y", "Y", "N", "N", "Ga", "Ga", "N", "N", "N", "N", "Ga", "N", "Ga", "Ga", "Al", "Al", "Al", "Al", "Al", "N", "N", "N", "N", "N", "Ga", "Ga", "Ga", "Ga", "Ga", "N", "N", "N", "N", "N", "Al", "Al", "Al", "Al", "Al", "N", "N", "N", "N", "N", "Ga", "Ga", "Ga", "Ga", "Ga", "N", "N", "N", "N", "N", "Al", "Al", "Al", "Al", "Al", "N", "N", "N", "N", "N", "Ga", "Ga", "Ga", "Ga", "Ga", "N", "N", "N", "N", "N", "Al", "Al", "Al", "Al", "Al", "N", "N", "N", "N", "N", "Y", "Y", "Y", "N", "N", "Mg", "Mg", "Mg", "Y", "Y", "Y", "Mg", "Mg", "Mg", "Y", "Y", "Y"], "cartesian_positions_angstrom": [[0.03, 1.682, -12.494], [-4.79, 4.62, -12.519], [-0.694, 5.459, -12.074], [-1.996, 1.853, -12.068], [-4.264, 6.62, -12.324], [-1.294, 5.769, -10.005], [0.446, 2.84, -10.445], [-3.167, 4.6, -10.497], [-1.779, 7.919, -10.682], [-1.455, 1.576, -9.99], [-4.561, 6.422, -10.071], [3.15, 3.76, -8.124], [-4.659, 6.348, -8.088], [1.605, 2.744, -7.397], [-1.575, 8.157, -7.492], [-1.617, 2.704, -7.168], [-3.13, 5.48, -7.297], [-0.034, 3.656, -7.326], [-0.024, 5.492, -7.152], [-1.52, 6.244, -8.086], [-3.176, 3.605, -7.881], [-3.138, 5.466, -5.397], [-1.614, 2.685, -5.29], [-0.015, 5.512, -5.278], [0.003, -0.006, -5.496], [1.634, 2.684, -5.396], [-4.732, 6.342, -4.863], [-3.142, 3.654, -4.788], [-1.593, 6.387, -4.816], [3.162, 3.599, -4.829], [0.02, 3.621, -4.888], [-4.718, 6.356, -2.846], [-3.145, 3.632, -2.846], [-1.573, 6.356, -2.846], [3.145, 3.632, -2.846], [0.0, 3.632, -2.846], [-3.145, 5.448, -2.178], [-1.573, 2.724, -2.178], [0.0, 5.448, -2.178], [0.0, 0.0, -2.178], [1.573, 2.724, -2.178], [-3.145, 5.448, -0.286], [-1.573, 2.724, -0.286], [0.0, 5.448, -0.286], [0.0, 0.0, -0.286], [1.573, 2.724, -0.286], [-4.718, 6.356, 0.286], [-3.145, 3.632, 0.286], [-1.573, 6.356, 0.286], [3.145, 3.632, 0.286], [0.0, 3.632, 0.286], [-4.718, 6.356, 2.252], [-3.145, 3.632, 2.252], [-1.573, 6.356, 2.252], [3.145, 3.632, 2.252], [0.0, 3.632, 2.252], [-3.145, 5.448, 2.919], [-1.573, 2.724, 2.919], [0.0, 5.448, 2.919], [0.0, 0.0, 2.919], [1.573, 2.724, 2.919], [-3.146, 5.448, 4.807], [-1.57, 2.723, 4.81], [-0.001, 5.445, 4.81], [-0.0, 0.003, 4.812], [1.577, 2.727, 4.807], [-4.717, 6.362, 5.389], [-3.146, 3.629, 5.386], [-1.576, 6.354, 5.385], [3.145, 3.635, 5.402], [0.004, 3.627, 5.396], [-3.152, 3.624, 7.335], [-1.589, 6.351, 7.335], [1.577, 0.926, 7.34], [0.011, 3.621, 7.35], [3.152, 3.644, 7.362], [-6.273, 5.448, 7.994], [-0.016, 5.439, 7.998], [-3.166, 5.435, 8.008], [-1.572, 2.743, 8.031], [1.586, 2.733, 8.066], [-6.255, 5.428, 9.86], [-0.088, 5.456, 9.86], [-3.198, 5.374, 9.882], [-1.587, 2.768, 9.914], [1.685, 2.786, 9.962], [-1.655, 6.347, 10.472], [3.276, 3.688, 10.529], [-3.211, 3.576, 10.54], [-4.703, 6.37, 10.62], [0.018, 3.643, 10.628], [0.111, 1.806, 12.255], [0.963, 5.011, 12.493], [-2.737, 6.64, 12.502], [1.835, 2.918, 12.996], [-0.89, 5.774, 13.628], [-5.044, 4.755, 14.661], [-1.454, 4.126, 14.684], [2.542, 3.263, 14.806], [1.186, 5.485, 16.77], [0.047, 1.772, 16.64], [-2.704, 6.266, 16.718], [-1.098, 4.162, 18.629], [2.334, 3.122, 18.601], [-5.102, 4.867, 18.609], [1.339, 5.545, 20.737], [-0.106, 1.754, 20.652], [-2.764, 6.204, 20.65]]}, "structure_relaxed_in_r2scan": {"lattice_angstrom": [[4.718, 2.724, 0.0], [-6.291, 5.448, 0.0], [3.208, -2.48, 34.526]], "species": ["N", "N", "Mg", "Mg", "Mg", "N", "Y", "Y", "Y", "N", "N", "Ga", "Ga", "N", "N", "N", "N", "Ga", "N", "Ga", "Ga", "Al", "Al", "Al", "Al", "Al", "N", "N", "N", "N", "N", "Ga", "Ga", "Ga", "Ga", "Ga", "N", "N", "N", "N", "N", "Al", "Al", "Al", "Al", "Al", "N", "N", "N", "N", "N", "Ga", "Ga", "Ga", "Ga", "Ga", "N", "N", "N", "N", "N", "Al", "Al", "Al", "Al", "Al", "N", "N", "N", "N", "N", "Ga", "Ga", "Ga", "Ga", "Ga", "N", "N", "N", "N", "N", "Al", "Al", "Al", "Al", "Al", "N", "N", "N", "N", "N", "Y", "Y", "Y", "N", "N", "Mg", "Mg", "Mg", "Y", "Y", "Y", "Mg", "Mg", "Mg", "Y", "Y", "Y"], "cartesian_positions_angstrom": [[0.049, 1.682, -12.487], [-4.775, 4.651, -12.553], [-0.627, 5.49, -12.046], [-1.968, 1.856, -12.049], [-4.234, 6.66, -12.394], [-1.292, 5.805, -10.006], [0.486, 2.835, -10.431], [-3.154, 4.644, -10.539], [-1.736, 7.943, -10.705], [-1.388, 1.535, -9.972], [-4.536, 6.426, -10.056], [3.164, 3.763, -8.12], [-4.65, 6.329, -8.087], [1.596, 2.745, -7.396], [-1.577, 8.15, -7.461], [-1.611, 2.707, -7.155], [-3.126, 5.476, -7.275], [-0.045, 3.668, -7.376], [-0.012, 5.494, -7.143], [-1.522, 6.231, -8.087], [-3.167, 3.595, -8.003], [-3.134, 5.462, -5.412], [-1.612, 2.694, -5.301], [-0.006, 5.508, -5.291], [0.004, -0.01, -5.501], [1.622, 2.689, -5.407], [-4.729, 6.344, -4.844], [-3.14, 3.655, -4.765], [-1.586, 6.383, -4.795], [3.158, 3.6, -4.816], [0.019, 3.625, -4.841], [-4.718, 6.356, -2.846], [-3.145, 3.632, -2.846], [-1.573, 6.356, -2.846], [3.145, 3.632, -2.846], [0.0, 3.632, -2.846], [-3.145, 5.448, -2.178], [-1.573, 2.724, -2.178], [0.0, 5.448, -2.178], [0.0, 0.0, -2.178], [1.573, 2.724, -2.178], [-3.145, 5.448, -0.286], [-1.573, 2.724, -0.286], [0.0, 5.448, -0.286], [0.0, 0.0, -0.286], [1.573, 2.724, -0.286], [-4.718, 6.356, 0.286], [-3.145, 3.632, 0.286], [-1.573, 6.356, 0.286], [3.145, 3.632, 0.286], [0.0, 3.632, 0.286], [-4.718, 6.356, 2.252], [-3.145, 3.632, 2.252], [-1.573, 6.356, 2.252], [3.145, 3.632, 2.252], [0.0, 3.632, 2.252], [-3.145, 5.448, 2.919], [-1.573, 2.724, 2.919], [0.0, 5.448, 2.919], [0.0, 0.0, 2.919], [1.573, 2.724, 2.919], [-3.15, 5.445, 4.814], [-1.572, 2.721, 4.818], [-0.002, 5.445, 4.816], [-0.0, 0.001, 4.82], [1.575, 2.727, 4.814], [-4.717, 6.363, 5.383], [-3.147, 3.628, 5.38], [-1.578, 6.352, 5.378], [3.145, 3.632, 5.394], [0.003, 3.628, 5.387], [-3.155, 3.624, 7.344], [-1.591, 6.346, 7.341], [1.575, 0.923, 7.347], [0.01, 3.62, 7.354], [3.15, 3.643, 7.369], [-6.277, 5.442, 7.977], [-0.017, 5.437, 7.987], [-3.166, 5.434, 7.998], [-1.573, 2.742, 8.011], [1.585, 2.731, 8.048], [-6.266, 5.423, 9.86], [-0.088, 5.452, 9.866], [-3.204, 5.378, 9.893], [-1.582, 2.764, 9.913], [1.675, 2.777, 9.962], [-1.658, 6.343, 10.46], [3.262, 3.686, 10.493], [-3.208, 3.573, 10.512], [-4.714, 6.364, 10.581], [0.017, 3.643, 10.599], [0.128, 1.768, 12.27], [0.987, 4.996, 12.488], [-2.681, 6.614, 12.558], [1.8, 2.895, 13.002], [-0.847, 5.73, 13.622], [-4.958, 4.736, 14.564], [-1.436, 4.063, 14.602], [2.62, 3.311, 14.742], [1.264, 5.514, 16.693], [0.119, 1.737, 16.528], [-2.595, 6.24, 16.589], [-1.002, 4.161, 18.477], [2.413, 3.099, 18.416], [-5.042, 4.867, 18.487], [1.441, 5.554, 20.541], [-0.022, 1.726, 20.472], [-2.704, 6.193, 20.501]]}}, {"contact_face": "(111)", "contact_strains_percent": [0.9, 0.9], "area_angstrom2": 25.7, "formula": "Al11Ga12Mg5N26Y7", "electron_barrier_eV": 1.48, "hole_barrier_eV": 2.71, "interface_energy_J_per_m2": -1.01, "rough_electron_barrier_at_the_opposite_face_eV": 1.68, "k_mesh": [6, 6, 1], "largest_force_eV_per_angstrom": 0.154, "relaxation_settled": true, "thickest_mixed_layer_angstrom": 1.6, "contact_atoms": 12, "contact_atoms_over_3.6_angstrom_from_the_semiconductors": 4, "structure_from_the_learned_potential": {"lattice_angstrom": [[4.718, 2.724, 0.0], [-4.718, 2.724, 0.0], [1.046, -1.528, 33.051]], "species": ["Y", "Y", "N", "Mg", "N", "Y", "Ga", "N", "N", "N", "Ga", "Ga", "Al", "Al", "Al", "N", "N", "N", "Ga", "Ga", "Ga", "N", "N", "N", "Al", "Al", "Al", "N", "N", "N", "Ga", "Ga", "Ga", "N", "N", "N", "Al", "Al", "Al", "N", "N", "N", "Ga", "Ga", "Ga", "N", "N", "N", "Al", "Al", "Y", "N", "N", "N", "Mg", "Y", "Mg", "Y", "Mg", "Y", "Mg"], "cartesian_positions_angstrom": [[0.514, 4.323, -13.625], [-0.832, 1.68, -11.848], [-0.438, 3.853, -11.704], [2.437, 1.715, -10.92], [2.912, 3.574, -10.024], [0.83, 4.472, -10.056], [-1.556, 0.914, -8.1], [0.017, 5.476, -7.369], [-1.642, 2.672, -7.268], [1.638, 2.723, -7.258], [1.645, 1.022, -8.206], [-0.028, 3.582, -7.353], [-1.635, 2.688, -5.362], [0.008, 0.062, -5.409], [1.632, 2.698, -5.356], [-3.151, 3.631, -4.803], [-1.559, 0.902, -4.804], [-0.003, 3.637, -4.94], [-3.145, 3.632, -2.846], [-1.573, 0.908, -2.846], [0.0, 3.632, -2.846], [-1.573, 2.724, -2.178], [0.0, 0.0, -2.178], [1.573, 2.724, -2.178], [-1.573, 2.724, -0.286], [0.0, 0.0, -0.286], [1.573, 2.724, -0.286], [-3.145, 3.632, 0.286], [-1.573, 0.908, 0.286], [0.0, 3.632, 0.286], [-3.145, 3.632, 2.252], [-1.573, 0.908, 2.252], [0.0, 3.632, 2.252], [-1.573, 2.724, 2.919], [0.0, 0.0, 2.919], [1.573, 2.724, 2.919], [-1.572, 2.725, 4.809], [0.001, 0.0, 4.798], [1.574, 2.724, 4.81], [-3.15, 3.629, 5.392], [-1.568, 0.905, 5.392], [0.0, 3.638, 5.392], [1.539, 0.89, 7.34], [3.18, 3.614, 7.34], [-0.0, 3.672, 7.341], [-1.573, 2.725, 7.984], [1.572, 2.725, 7.982], [-0.0, 0.001, 8.114], [-1.573, 2.726, 9.818], [1.573, 2.727, 9.82], [-0.0, 0.003, 10.502], [0.004, 3.148, 10.75], [2.722, 3.872, 10.752], [1.989, 1.157, 10.751], [-1.572, 2.727, 12.241], [1.575, 2.729, 12.524], [-4.707, 2.731, 14.195], [-1.562, 2.729, 15.469], [1.579, 2.728, 16.031], [-0.01, 0.009, 17.464], [-1.599, 2.796, 18.834]]}, "structure_relaxed_in_r2scan": {"lattice_angstrom": [[4.718, 2.724, 0.0], [-4.718, 2.724, 0.0], [0.995, -1.631, 33.085]], "species": ["Y", "Y", "N", "Mg", "N", "Y", "Ga", "N", "N", "N", "Ga", "Ga", "Al", "Al", "Al", "N", "N", "N", "Ga", "Ga", "Ga", "N", "N", "N", "Al", "Al", "Al", "N", "N", "N", "Ga", "Ga", "Ga", "N", "N", "N", "Al", "Al", "Al", "N", "N", "N", "Ga", "Ga", "Ga", "N", "N", "N", "Al", "Al", "Y", "N", "N", "N", "Mg", "Y", "Mg", "Y", "Mg", "Y", "Mg"], "cartesian_positions_angstrom": [[0.558, 4.404, -13.683], [-0.732, 1.791, -11.795], [-0.357, 3.985, -11.772], [2.573, 1.799, -10.805], [3.001, 3.662, -10.009], [0.933, 4.615, -10.142], [-1.58, 0.924, -8.056], [0.005, 5.474, -7.35], [-1.639, 2.686, -7.239], [1.595, 2.756, -7.239], [1.608, 1.017, -8.053], [-0.073, 3.566, -7.799], [-1.597, 2.71, -5.364], [0.005, 0.014, -5.42], [1.584, 2.724, -5.366], [-3.155, 3.633, -4.8], [-1.563, 0.9, -4.798], [-0.007, 3.638, -4.831], [-3.145, 3.632, -2.846], [-1.573, 0.908, -2.846], [0.0, 3.632, -2.846], [-1.573, 2.724, -2.178], [0.0, 0.0, -2.178], [1.573, 2.724, -2.178], [-1.573, 2.724, -0.286], [0.0, 0.0, -0.286], [1.573, 2.724, -0.286], [-3.145, 3.632, 0.286], [-1.573, 0.908, 0.286], [0.0, 3.632, 0.286], [-3.145, 3.632, 2.252], [-1.573, 0.908, 2.252], [0.0, 3.632, 2.252], [-1.573, 2.724, 2.919], [0.0, 0.0, 2.919], [1.573, 2.724, 2.919], [-1.572, 2.724, 4.815], [-0.0, 0.0, 4.804], [1.573, 2.724, 4.816], [-3.151, 3.628, 5.387], [-1.568, 0.905, 5.387], [0.0, 3.639, 5.387], [1.541, 0.89, 7.348], [3.177, 3.614, 7.349], [-0.0, 3.669, 7.348], [-1.573, 2.724, 7.97], [1.572, 2.724, 7.969], [-0.0, 0.0, 8.1], [-1.572, 2.725, 9.82], [1.573, 2.724, 9.82], [0.0, 0.002, 10.521], [0.004, 3.146, 10.722], [2.723, 3.873, 10.719], [1.993, 1.155, 10.723], [-1.57, 2.721, 12.238], [1.574, 2.722, 12.517], [-4.695, 2.735, 14.19], [-1.548, 2.726, 15.477], [1.598, 2.72, 16.047], [0.014, 0.004, 17.476], [-1.591, 2.775, 18.83]]}}], "notes_on_the_results": {"notes": ["in cells 1 and 2 one or more of the contact's atoms have at least four N neighbours, as in their nitride, which the mixed layer's thickness can miss; the barrier is that of this reacted interface", "in cells 1 and 2 the two interfaces together hold much more N than the semiconductor's formula gives, as the search could add and remove atoms; a real contact with less N to draw on could have another barrier", "in all of its cells the two crystals have mixed, so the interface isn't abrupt: the barrier there is that of the mixed layer found, and not of the contact's own crystal and face, and the interface energy includes the heat of that reaction, as far as this thin cell and short search let it go", "the search could add or remove atoms at the chemical potentials given, as if from a reservoir, and the interface energy includes what that gained; had the two crystals been their only source, with pure elements left over or the alloy's proportions shifted, the same cells would give −0.44 J/m², or less if those elements reacted in turn"]}, "run_times": ["structure search with the learned potential PET-MAD, 2 runs (61 to 108 atoms): 305 to 630 s each on 16 vCPUs (AMD EPYC).", "r²SCAN relaxation in our DFT code, 2 runs (61 to 108 atoms): 136 to 155 s each on 16 vCPUs (AMD EPYC, Intel Xeon).", "r²SCAN single point in our DFT code (108 atoms): 363 s on 16 vCPUs (Intel Xeon).", "r²SCAN single point in our DFT code (61 atoms): 34 s on 16 vCPUs (Intel Xeon)."]}